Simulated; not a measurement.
{"formula": "Sr2SnGeN", "space_group": "P2_1/m", "property": "band gap", "method": {"name": "HSE06, without phonons or spin–orbit coupling, but for the values that name the coupling", "program": "dft", "known_error": "In our tests HSE06 closed several narrow gaps, of up to 0.3 eV, and an optical one of 0.75 eV. A zero can also be false where the real crystal has a lower symmetry."}, "notes": ["The calculation keeps the crystal's symmetry, so it could miss a gap that needs orbitals or charges to order, or atoms to pair."], "structure": {"cell": {"a": 6.903, "b": 4.157, "c": 9.313, "beta": 110.3}, "sites": [["Sr", "2e", 0.2033, 0.25, 0.4653], ["Sr", "2e", 0.2184, 0.25, 0.861], ["Sn", "2e", 0.7082, 0.25, 0.8243], ["Ge", "2e", 0.5356, 0.25, 0.2883], ["N", "2e", 0.8213, 0.25, 0.3351]], "relaxed_in": "r²SCAN+rVV10", "starting_structure": "a calculated one from the Alexandria database"}, "values": {"band_gap_eV": 0.0, "band_gap_with_spin_orbit_eV": 0.0}, "ground_state": {"method": "r²SCAN+rVV10", "program": "dft", "energy_above_hull_meV_per_atom": 55, "band_gap_eV": 0.0, "band_gap_with_spin_orbit_eV": 0.0, "magnetic_order": "none"}, "notes_on_the_results": {"notes": ["When HSE06 is made self-consistent with spin–orbit coupling, there is still no gap."]}, "run_times": {"this_property": ["HSE06 single point with band energies (10 atoms, 60 k-points, bands at 9 k-points): 25 s on 16 vCPUs (AMD EPYC).", "r²SCAN+SOC single point with band energies (10 atoms, 120 k-points, with a search for the band edges over many further k-points): 18 s on 16 vCPUs (AMD EPYC).", "HSE06+SOC single point with band energies (10 atoms, 60 k-points, bands at 3 k-points): 2.0 min on 32 vCPUs (AMD EPYC).", "r²SCAN single point (10 atoms, 36 k-points): 8 s on 4 vCPUs (AMD EPYC).", "r²SCAN single point (10 atoms, 360 k-points): 11 s on 16 vCPUs (AMD EPYC).", "r²SCAN single point with band energies (10 atoms, 192 k-points, bands at 270 k-points): 13 s on 16 vCPUs (AMD EPYC).", "Together these used 81 vCPU-minutes."]}}